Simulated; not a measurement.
{"formula": "HfTi7N8", "space_group": "Fm-3m", "property": "vacancy", "of": {"defect": "N vacancy", "site": ["N", "8c", 0.25, 0.25, 0.25], "charge": 0}, "method": {"name": "r²SCAN supercell, relaxed in a fixed cell", "program": "dft", "known_error": "In 25 pure metals the vacancy's energy was 0.3 eV from the measured one on average and up to 1.1 eV off; no alloy or metallic compound was checked, and of magnetic compounds only two oxides, whose O vacancies were 0.3 and 0.9 eV too high."}, "notes": ["It is in a supercell of 96 atoms that repeats every 10.5 Å.", "In the compound the chemical potential of N is at most its element's, and wherever it is lower, the vacancy costs less by as much.", "An element's sites are numbered in the order in which the structure lists them.", "The values leave out spin–orbit coupling."], "structure": {"cell": {"a": 8.554}, "sites": [["Hf", "4a", 0, 0, 0], ["Ti", "4b", 0.5, 0.5, 0.5], ["Ti", "24d", 0, 0.25, 0.25], ["N", "8c", 0.25, 0.25, 0.25], ["N", "24e", 0.254, 0, 0]], "relaxed_in": "r²SCAN", "starting_structure": "an ordered model of a disordered alloy, made by putting other elements into a structure from the Materials Project or the Crystallography Open Database and relaxing it with the learned potential PET-OMat"}, "values": {"formation_energy_with_its_atom_put_in_its_element_eV": 2.91, "the_same_with_no_atom_moved_eV": 3.2, "element_as": "N₂ molecules", "change_of_net_moment_muB": 0.0}, "ground_state": {"method": "r²SCAN", "program": "dft", "energy_above_hull_meV_per_atom": 19, "magnetic_order": "none"}, "notes_on_the_results": {"notes": ["Of the sites that DFT relaxed, the cheapest is N1.", "Relaxing moves the nearest atoms: 6 Ti by 0.09 Å outwards on average.", "A learned potential (PET-OMat) gave DFT its first guesses, and found no other low minimum by pushing the atoms around this vacancy. Also relaxed: N2, 0.27 eV higher (its largest move is Ti's 0.08 Å). That comparison is only on the relaxation's coarser k-points."]}, "run_times": {"this_property": ["The learned potential PET-OMat, relaxations of a supercell with a vacancy (95 atoms, 2 defect positions): 45 s on 16 vCPUs (AMD EPYC).", "r²SCAN relaxation in a fixed cell, 3 runs (3×3×3 k-mesh, 4 steps): from 1.8 min to 2.7 min (both of those: 95 atoms) on 16 vCPUs (AMD EPYC), summing to 6.2 min.", "r²SCAN single point, 7 runs (95 atoms): from 75 s (3×3×3 k-mesh) to 7.8 min (180 k-points) on 16 vCPUs (AMD EPYC), summing to 20 min.", "r²SCAN single point, 2 runs (16 atoms): 15 s (162 k-points) and 68 s (1,080 k-points) on 4 vCPUs (AMD EPYC).", "Together these used 7.3 vCPU-hours.", "Its runs, timed or not, include those on the perfect crystal, but not any shared ones behind its element's energy."]}}